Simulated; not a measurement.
{"formula": "SnO2", "space_group": "P4_2/mnm", "property": "the optical frequencies, with the atoms that move in each", "method": {"name": "lattice dynamics at Γ, starting from the crystal as relaxed in BLYP", "program": "our DFT code", "run_in": "BLYP", "as_run": ["Our DFT code calculated the vibrations at Γ by perturbation theory in BLYP, for the relaxed crystal."], "in_general": "The harmonic frequencies at the zone centre of the primitive cell are calculated in the ground state's own method and magnetic order, for a metal or an insulator. They leave out the longitudinal shift, anharmonicity and the rest of the zone, so they can't show that a crystal is stable. Against 15 or more crystals' measurements, r²SCAN's and HSE06's highest frequency was typically 2 or 3% off, more if soft. Our DFT code gives the force constants, or VASP the forces on displaced atoms, from which our own scripts take them. The scripts impose the crystal's symmetry and the acoustic sum rule, and find the modes."}, "notes": ["Our DFT code calculated the vibrations at Γ by perturbation theory in BLYP, for the relaxed crystal."], "values": {"lowest_optical_vibration_at_Γ_in_cm⁻¹": 118, "highest_vibration_at_Γ_without_the_longitudinal_shift_in_cm⁻¹": 681}, "structure": {"cell": {"a": 4.88, "c": 3.265}, "sites": [["Sn", "2a", 0, 0, 0], ["O", "4f", 0.3068, 0.3068, 0]], "relaxed_in": "BLYP", "starting_structure": "a measured one from the Crystallography Open Database"}, "notes_on_the_results": {"notes": ["Optical vibrations at Γ in cm⁻¹, each with the element that has the largest share of its kinetic energy: 118 (100% O), 140 (93% Sn), 222 (×2, 78% O), 251 (×2, 91% Sn), 341 (100% O), 413 (79% O), 422 (×2, 100% O), 508 (93% O), 523 (×2, 92% O), 563 (100% O), 681 (100% O). In a polar crystal these are the transverse frequencies.", "Each element's frequency in cm⁻¹, if one of its atoms moved in every primitive cell, all in step, with the other atoms held, as a root mean square over sites and directions: Sn 205 and O 432. That leaves out the forces between an atom and its own copies, the nearest 3.3 Å away, so an atom that moved alone could be far faster. The root mean square of all the frequencies at Γ, with the three acoustic ones as zero, is 372 cm⁻¹."]}, "run_times": {"this_calculation": ["Our DFT code, BLYP DFPT Γ-point phonons with their ground state (6 atoms, 504 k-points): 13 s on 16 vCPUs (Intel Xeon)."]}}